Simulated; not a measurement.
{"formula": "Yb4OCl6", "space_group": "P6_3mc", "property": "refractive index and optical absorption", "method": {"name": "r²SCAN by independent particles, moved to HSE06's gap, without excitons, local fields, phonons or spin–orbit coupling", "program": "dft", "known_error": "We have no test on compounds of ytterbium, and in our tests on 54 other crystals with direct gaps over 1.2 eV, it missed the refractive index measured below the gap by 3% on average."}, "notes": ["The onsets share the error of HSE06's gap. In our tests on two compounds of divalent ytterbium, HSE06's gap without spin–orbit coupling was 0.3 and 0.85 eV narrower than the measured one.", "HSE06 puts ytterbium's filled 4f levels too high, so a gap that starts from them is too narrow, and far too narrow with the coupling.", "The remaining notes are on the crystal's structure and ground state.", "r²SCAN binds trivalent Yb too weakly, by about 0.6 eV for each Yb atom beyond its usual error, and divalent YbCl₂ by 0.4, in our tests against measurement.", "r²SCAN puts ytterbium's filled 4f states too high, so the real gap may be much wider than r²SCAN's.", "With spin–orbit coupling a gap in r²SCAN is usually too narrow, so it needn't be nearer the real one than the gap without."], "caution": "Some of these results are doubtful; see the notes after them.", "structure": {"cell": {"a": 9.051, "c": 6.819}, "sites": [["Yb", "2b", "1/3", "2/3", 0], ["Yb", "6c", 0.1976, 0.8024, 0.4334], ["O", "2b", "1/3", "2/3", 0.3256], ["Cl", "6c", 0.1384, 0.8616, 0.0464], ["Cl", "6c", 0.4643, 0.5357, 0.7213]], "relaxed_in": "r²SCAN", "starting_structure": "a calculated one from the Materials Project"}, "values": {"refractive_index_at_long_wavelengths": 1.94, "electronic_permittivity": 3.76, "refractive_index_at_589_nm": 2.0, "refractive_index_at_589_nm_by_polarisation": {"across c": 1.99, "along c": 2.03}, "birefringence_at_long_wavelengths": 0.029, "birefringence_at_589_nm": 0.036, "abbe_number": 18, "onset_of_direct_absorption_at_1_per_μm_eV": 3.67, "onset_above_band_gap_eV": 0.66, "onset_of_direct_absorption_at_10_per_μm_eV": 3.8, "direct_absorption_at_589_nm_per_μm": 0, "efficiency_of_an_ideal_solar_cell_0.5_μm_thick_by_direct_absorption_percent": 1.1}, "ground_state": {"method": "r²SCAN", "program": "dft", "energy_above_hull_meV_per_atom": 0, "magnetic_order": "none"}, "notes_on_the_results": {"notes": ["The shift to HSE06's gap, of 2.07 eV, is probably set by d or f levels. It would then be false for the other transitions, and this spectrum far from the real one.", "Every transition is moved up by 2.07 eV, which makes the least direct gap 3.04 eV, as in HSE06. The band gap in HSE06 is 3.02 eV, and without phonons nothing is absorbed between the two.", "The transition across r²SCAN's least direct gap, at Γ, is forbidden or nearly so: its Kane energy 2|p|²/m is under 0.01 eV. No transition at that point up to 3.0 eV higher has a mean Kane energy of 1 eV.", "Direct absorption that is under 1 per μm, but can still matter in a thick piece, begins at the least direct gap of 3.04 eV.", "The polarisations' onsets lie close together: their spread, from where one reaches 1 per μm to where all do, is 0.02 eV.", "Up to 10 eV, the mean ε₂, smoothed by 0.1 eV, has a peak of 3.1 at 4.4 eV.", "Sunlight (AM1.5G) offers 1.8 mA/cm² above the band gap of 3.02 eV, of which a film 500 nm thick on a mirror, with no reflection at its front, absorbs 0.4. With only the radiative loss of a perfect absorber with that gap, a film's efficiency would be 1.1%. That is as uncertain as the absorption near the edge.", "The shift exceeds the gap that it corrects, so the strength of the absorption near the edge is uncertain. r²SCAN misplaces the f levels of Yb, so the transitions from or to them are unreliable.", "Spin–orbit coupling, which is left out, narrows the least direct gap by 0.63 eV, and may move the onsets by as much. The Abbe number would be lower, with the edge so near to blue light. A solar cell's efficiency could be far from this one.", "The remaining notes are on the crystal's structure and ground state.", "The ground state's band edges weren't searched for again with spin–orbit coupling, so its gap with that may be too wide."]}, "run_times": {"this_property": ["HSE06 single point with band energies (22 atoms, 36 k-points, bands at 2 k-points): 5.2 min on 16 vCPUs (AMD EPYC).", "r²SCAN single point with independent-particle optics (22 atoms, 80 k-points, 275 bands, k·p interpolation between the k-points): 2.5 min on 4 vCPUs (AMD EPYC).", "r²SCAN single point with independent-particle optics (22 atoms, 80 k-points, 1 k-point for the optics, 72 empty bands): 77 s on 4 vCPUs (AMD EPYC).", "Together these used 98 vCPU-minutes."]}}